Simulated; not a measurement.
{"formula": "Sr2CaSnO", "space_group": "P4/mmm", "property": "Bader charges", "method": {"name": "r²SCAN+rVV10, with Bader's analysis of the density", "program": "our DFT code", "known_error": "In our tests on over 100 crystals, our DFT code's and VASP's mean charges of an element differed by 0.01 e in the median, and by about 0.3 e at most, in perchlorates, where our DFT code's match a calculation with all the electrons."}, "notes": ["A Bader charge is not an oxidation state: in a salt it's usually smaller, and in an alloy it also counts how the atoms share the space.", "Our own script averages the atoms' charges, and gives any maximum of the density on a bond between two like atoms of a non-metal or metalloid to those atoms.", "Electrons between the atoms, as in an electride, count as an atom's unless the density has a maximum there.", "The values leave out spin–orbit coupling."], "caution": "The crystal's structure or ground state is in some doubt; see the notes after the results.", "values": {"mean_charges_e": {"Sr": 1.33, "Ca": 1.37, "Sn": -2.47, "O": -1.56}, "mean_basin_volumes_Å3": {"Sr": 19.6, "Ca": 15.5, "Sn": 55.3, "O": 16.6}}, "structure": {"cell": {"a": 5.086, "c": 4.895}, "sites": [["Sr", "2e", 0, 0.5, 0.5], ["Ca", "1a", 0, 0, 0], ["Sn", "1c", 0.5, 0.5, 0], ["O", "1b", 0, 0, 0.5]], "relaxed_in": "r²SCAN+rVV10", "starting_structure": "a calculated one from the Alexandria database"}, "ground_state": {"method": "r²SCAN+rVV10", "program": "our DFT code", "energy_above_hull_meV_per_atom": 23, "magnetic_order": "none"}, "notes_on_the_results": {"notes": ["The remaining notes are on the crystal's structure and ground state.", "The ground state's bands, in r²SCAN+rVV10, touch or overlap only slightly, and that functional can close a real gap."]}, "run_times": {"this_property": ["Our DFT code, r²SCAN+rVV10 single point with Bader charges (5 atoms, 288 k-points): 8 s on 4 vCPUs (AMD EPYC)."]}}